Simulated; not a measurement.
{"formula": "C12H30N2O14", "space_group": "P-1", "property": "effective masses", "method": {"name": "r²SCAN+rVV10 without spin–orbit coupling or phonons, as the bare bands' conductivity masses, averaged over each edge's carriers at 300 K", "program": "The DFT code and BoltzTraP2 26.3.1"}, "notes": ["A carrier's mass is the harmonic mean over directions.", "The distance to the next band is the least at one k-point, among the states within 0.1 eV of the edge.", "A density-of-states mass gives the effective density of states at 300 K, and can lie under the conductivity mass where a band isn't parabolic.", "Values are capped at 50 mₑ. A heavier mass is only rough, and the interpolation's noise can make it far too light.", "Coordinates of k are in the reciprocal axes of the conventional cell.", "The remaining notes are on the crystal's structure and ground state.", "In a crystal of molecules, the gap in r²SCAN+rVV10 was typically 35 to 45% narrower than by G₀W₀ in our tests."], "values": {"electron_mass_mₑ": "over 50", "electron_masses_by_direction_mₑ": {"at 18° from [110]": "over 50", "at 25° from the normal to the bc plane": "over 50", "at 19° from the normal to the ab plane": "over 50"}, "electron_density_of_states_mass_mₑ": 30, "effective_density_of_conduction_states_at_300_K_per_cm3": 4.1e+21, "conduction_bottom_at": "zone-boundary point k = (0, 0, 0.5)", "distance_to_the_next_conduction_band_eV": 0.0, "hole_mass_mₑ": "over 50", "hole_masses_by_direction_mₑ": {"at 9° from [011]": 39, "at 16° from [11−1]": "over 50", "at 19° from [1−10]": "over 50"}, "hole_density_of_states_mass_mₑ": 20, "effective_density_of_valence_states_at_300_K_per_cm3": 2.2e+21, "valence_top_at": "near k = (0.36, 0.21, 0.24)", "distance_to_the_next_valence_band_eV": 0.08}, "structure": {"cell": {"a": 7.291, "b": 7.565, "c": 9.474, "alpha": 73.29, "beta": 69.88, "gamma": 87.57}, "sites": [["C", "2i", 0.03, 0.1108, 0.2609], ["C", "2i", 0.0404, 0.726, 0.6798], ["C", "2i", 0.0763, 0.1314, 0.8084], ["C", "2i", 0.2507, 0.2019, 0.8306], ["C", "2i", 0.2556, 0.648, 0.4576], ["C", "2i", 0.4086, 0.726, 0.2988], ["H", "2i", 0.0548, 0.875, 0.0886], ["H", "2i", 0.0582, 0.0007, 0.3544], ["H", "2i", 0.0516, 0.2271, 0.7054], ["H", "2i", 0.0794, 0.3315, 0.3419], ["H", "2i", 0.0844, 0.6191, 0.7658], ["H", "2i", 0.1264, 0.6, 0.441], ["H", "2i", 0.1683, 0.1524, 0.1616], ["H", "2i", 0.2179, 0.3263, 0.8698], ["H", "2i", 0.2931, 0.0962, 0.9183], ["H", "2i", 0.308, 0.5294, 0.5289], ["H", "2i", 0.3108, 0.0148, 0.4735], ["H", "2i", 0.3664, 0.8567, 0.2344], ["H", "2i", 0.3743, 0.1611, 0.5399], ["H", "2i", 0.4243, 0.6277, 0.2311], ["H", "2i", 0.4888, 0.2495, 0.3079], ["O", "2i", 0.1144, 0.9547, 0.7846], ["O", "2i", 0.2024, 0.7869, 0.5359], ["O", "2i", 0.2687, 0.5725, 0.0365], ["O", "2i", 0.3462, 0.1462, 0.4495], ["O", "2i", 0.4113, 0.6458, 0.7844], ["O", "2i", 0.4094, 0.2444, 0.6838], ["O", "2i", 0.4684, 0.8178, 0.9176], ["N", "2i", 0.3816, 0.6818, 0.9205]], "relaxed_in": "r²SCAN+rVV10", "starting_structure": "a measured one from the Crystallography Open Database"}, "ground_state": {"method": "r²SCAN+rVV10", "program": "dft", "energy_above_hull_meV_per_atom": 354, "magnetic_order": "none"}, "notes_on_the_results": {"notes": ["The conduction band comes within 0.02 eV of its bottom at a point near k = (0.36, 0.21, 0.24) too.", "Electrons, whose edge lies at the zone-boundary point k = (0, 0, 0.5): 130 mₑ at 18° from [110], 260 at 25° from the normal to the bc plane and 610 at 19° from the normal to the ab plane, with a harmonic mean of 220. Their band comes within 0.02 eV of that edge at a point near k = (0.36, 0.21, 0.24), where the gap counts as direct. Their density-of-states mass, with all bands and valleys, is 30.0 mₑ. At the edge's own wavevector, the next band lies 0.04 eV higher. Among the states within 0.1 eV of the edge, that vertical distance falls to zero.", "Holes, whose edge lies at a point near k = (0.36, 0.21, 0.24): 39.4 mₑ at 9° from [011], 120 at 16° from [11−1] and 160 at 19° from [1−10], with a harmonic mean of 75. Their density-of-states mass, with all bands and valleys, is 19.9 mₑ. At the edge's own wavevector, the next band lies 0.20 eV lower. Among the states within 0.1 eV of the edge, that vertical distance falls to about 0.08 eV.", "The remaining notes are on the crystal's structure and ground state.", "Its volume ends 7% smaller than in the measured structure from which it began. The calculation leaves out thermal and zero-point expansion."], "on_the_method": {"known_error": "We have no test on crystals of molecules or on bands as narrow as its electrons' and holes', whose masses depend strongly on the functional, and whose real carriers often hop as small polarons."}}, "run_times": {"this_property": ["r²SCAN+rVV10 single point with band energies, 5 runs (58 atoms, 36 k-points): from 10 s (bands at 2 k-points) to 43 s (bands at 320 k-points) on 16 vCPUs (AMD EPYC), summing to 2.3 min.", "BoltzTraP2, band interpolation and Boltzmann transport (58 atoms, 7 bands, 137 irreducible k-points): 5 s on 4 vCPUs (AMD EPYC).", "Together these used 37 vCPU-minutes."]}}